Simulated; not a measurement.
{"formula": "InVF4", "space_group": "C2/c", "property": "refractive index and optical absorption", "method": {"name": "r²SCAN+U by independent particles, moved to HSE06's gap, without excitons, local fields, phonons or spin–orbit coupling", "program": "dft", "known_error": "We have no test on magnets, and in our tests on 54 other crystals with direct gaps over 1.2 eV, it missed the refractive index measured below the gap by 3% on average."}, "notes": ["In a magnet one shift for all transitions is crude, and those within an ion's own shell, which colour many such crystals, are missing.", "Spin–orbit coupling, which is left out, may change the gap and this spectrum.", "HSE06 can hold up moments and open a false gap in a compound that is really a metal, as many with one d electron or a mixed valence are.", "The onsets share the error of HSE06's gap. In our tests on 44 magnetic insulators of 3d metals, HSE06 missed the measured gap, mostly an edge of absorption, by 0.7 eV on average, and was usually too wide.", "Coordinates of k are in the reciprocal axes of the conventional cell.", "The remaining notes are on the crystal's structure and ground state.", "In our tests on five chlorides and bromides, the gap in r²SCAN with a U was up to 1.5 eV too narrow. We have tested no fluoride, whose gap may be several eV too narrow.", "r²SCAN+U can choose the wrong magnetic order, or give one to a crystal that really has none."], "values": {"refractive_index_at_long_wavelengths": 1.87, "electronic_permittivity": 3.49, "refractive_index_at_589_nm": 1.98, "refractive_index_at_589_nm_by_polarisation": {"at 3° from a": 1.88, "along b": 1.92, "nearly perpendicular to the ab plane": 2.14}, "birefringence_at_long_wavelengths": 0.123, "birefringence_at_589_nm": 0.263, "abbe_number": null, "onset_of_direct_absorption_at_1_per_μm_eV": 2.18, "onset_above_band_gap_eV": 0.04, "onset_of_direct_absorption_at_10_per_μm_eV": 4.2, "direct_absorption_at_589_nm_per_μm": 0, "efficiency_of_an_ideal_solar_cell_0.5_μm_thick_by_direct_absorption_percent": 13.7}, "structure": {"cell": {"a": 13.287, "b": 5.118, "c": 5.466, "beta": 107.52}, "sites": [["In", "4e", 0, 0.2329, 0.25], ["V", "4c", 0.25, 0.25, 0], ["F", "8f", 0.1106, 0.3847, 0.9284], ["F", "8f", 0.2089, 0.0555, 0.6817]], "relaxed_in": "r²SCAN+U (U = 1 eV on V)", "starting_structure": "a calculated one from the Alexandria database"}, "ground_state": {"method": "r²SCAN+U", "program": "dft", "energy_above_hull_meV_per_atom": 0, "magnetic_order": "antiferromagnetic"}, "notes_on_the_results": {"notes": ["Every transition is moved up by 1.04 eV, which makes the least direct gap 2.14 eV, as in HSE06. That is also its band gap.", "The transition across r²SCAN+U's least direct gap, at the zone-boundary point k = (1, 0, 0), is forbidden or nearly so: its Kane energy 2|p|²/m is under 0.01 eV. The first transition at that point whose mean Kane energy is 1 eV or more lies 2.28 eV higher.", "Some polarisation reaches 1 per μm at 2.15 eV, and at 3.81 eV all of them do, a spread of 1.66 eV. The first polarisation lies nearly perpendicular to the ab plane and the last at 6° from a, 89° apart. In between, the strongest absorption falls back to 1.3 per μm, at 2.93 eV.", "Up to 9 eV, the mean ε₂, smoothed, has peaks of 0.25 at 2.3 eV, 3.8 at 4.8 eV and 3.9 at 7.2 eV.", "The mean index rises by 0.0204 from 656 to 486 nm, for an Abbe number of 48.3, which doesn't count, since the crystal absorbs at or near those wavelengths.", "Sunlight (AM1.5G) offers 11.6 mA/cm² above the band gap of 2.14 eV, of which a film 500 nm thick on a mirror, with no reflection at its front, absorbs 8.1. With only the radiative loss of a perfect absorber with that gap, a film's efficiency would be 13.7%."]}, "run_times": {"this_property": ["HSE06 single point with band energies (12 atoms, 48 k-points, bands at 4 k-points, spin-polarised): 62 s on 16 vCPUs (AMD EPYC).", "r²SCAN+U single point with independent-particle optics, 2 runs (12 atoms, 243 k-points, spin-polarised): 46 s (1 k-point for the optics, 27 empty bands) and 7.8 min (48 empty bands) on 16 vCPUs (AMD EPYC).", "Together these used 2.6 vCPU-hours."]}}